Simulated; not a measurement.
{"formula": "AgInP2Se6", "space_group": "P-31c", "property": "point defect", "of": {"defect": "Se vacancy"}, "method": {"name": "HSE06 supercell at one k-point, with the atoms held where r²SCAN+rVV10 left them after a search in PBEsol, and corrected for its size", "program": "VASP 6.6.1, with our DFT code for the band gap and the permittivities, and pydefect 0.10.1 for the correction", "known_error": "Seven anion vacancies' levels were 0.5 eV from measured ones on average."}, "notes": ["Charges from +4 to 0 were calculated, in a supercell of 60 atoms whose images lie 11.2 Å apart. There, at one mean-value k-point, away from Γ, VASP relaxed five defect structures with PBEsol, and then, with r²SCAN+rVV10, the best at each charge that the defect held. A relaxation stops, often at its first step in the second functional, once it is predicted to gain under 4 meV more in the first or 8 meV in the second, and that gain is counted. One that runs out of steps may have up to 50 meV left. The size correction (after Kumagai and Oba) uses a static permittivity of 6.7 to 16.1 by axis.", "VASP then ran HSE06 on one of the defect's structures and on the perfect cell, with the atoms held. Those are the states that were stable in r²SCAN or might become so, and the hybrid hasn't tested any other charge. The valence-band top is the perfect cell's highest level, moved by r²SCAN's step from its k-point to the true top, and the gap of 1.4 eV is HSE06's by our DFT code.", "The remaining notes are on the crystal's structure and ground state.", "r²SCAN+rVV10 puts Cu's and Ag's filled d levels too high, so such a compound's gap is typically 0.6 to 1.1 eV too narrow, and can close."], "caution": "Some of these results are doubtful; see the notes after them.", "values": {"host_band_gap_eV": 1.45, "stable_charges": [0], "further_charges_may_be_stable": true, "transition_levels": []}, "structure": {"cell": {"a": 6.492, "c": 13.416}, "sites": [["Ag", "2c", "1/3", "2/3", 0.25], ["In", "2a", 0, 0, 0.25], ["P", "4f", "1/3", "2/3", 0.6656], ["Se", "12i", 0.0159, 0.3373, 0.6183]], "relaxed_in": "r²SCAN+rVV10", "starting_structure": "a measured one from the Crystallography Open Database"}, "ground_state": {"method": "r²SCAN+rVV10", "program": "our DFT code", "energy_above_hull_meV_per_atom": 0, "magnetic_order": "none"}, "notes_on_the_results": {"notes": ["The defect is neutral at every Fermi level, with no level found in the gap. No positive state was found to be stable in the gap. No negative state was found to be stable in the gap.", "Counting from the valence-band top, the study from r²SCAN+rVV10's energies, in the same gap, has no level in the gap.", "At a charge of 0, its nearest P (at first 2.19 Å away) moves about 0.25 Å inwards.", "No run was made at a negative charge, since the search stops where PBEsol shows no level of the defect's own for more electrons, so such a state isn't ruled out."]}, "run_times": {"this_property": ["Our DFT code, r²SCAN single point, 2 runs (20 atoms): 15 s (32 k-points) and 25 s (108 k-points) on 4 vCPUs (AMD EPYC).", "Our DFT code, r²SCAN single point with band energies, 5 runs (20 atoms, 75 k-points): from 8 s (bands at 15 k-points) to 16 s (bands at 55 k-points) on 16 vCPUs (AMD EPYC), summing to 51 s.", "Our DFT code, HSE06 single point with band energies (20 atoms, 48 k-points, bands at 2 k-points): 2.8 min on 32 vCPUs (AMD EPYC).", "Our DFT code, HSE06 single point (20 atoms, 48 k-points): 3.5 min on 16 vCPUs (AMD EPYC).", "Our DFT code, r²SCAN single point with band energies (20 atoms, 48 k-points, bands at 4 k-points): 24 s on 4 vCPUs (AMD EPYC).", "Our DFT code, r²SCAN DFPT Γ-point phonons, permittivity and Born charges with their ground state (20 atoms, 75 k-points, further k-points of its own for the field's response): 3.4 min on 16 vCPUs (AMD EPYC).", "pydefect, finite-size charge corrections, 4 runs: 2 s each on 4 vCPUs (AMD EPYC), summing to 8 s.", "Its runs, timed or not, include those on the perfect crystal, and the semilocal search for the defect's structures."]}}